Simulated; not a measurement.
{"formula": "CsErS2", "space_group": "P6_3/mmc", "property": "barrier to an ion's migration", "of": {"ion": "S", "charge": -2, "mechanism": "vacancy", "path": "the easiest"}, "method": {"name": "r²SCAN+rVV10 in a supercell, on paths from nudged elastic bands in the learned potential PET-OMat", "program": "Our DFT code, with UPET 0.3.1 and ASE 3.30 for the paths", "known_error": "For doubly charged ions in crystals without moments we have compared only four barriers with measurements, which plain r²SCAN missed by 0.1 to 0.3 eV, three of them too low."}, "notes": ["The barrier is the least energy, above the lowest form of one isolated vacancy, at which the hops that were found join into an endless path. The energy to make the vacancy, its binding to other defects, and zero-point motion are left out.", "The supercell has 72 atoms and repeats every 12.0 Å, with the crystal's lattice held. The vacancy is made by removing S²⁻, against a uniform background charge, so no polaron goes with it.", "The potential's own figures come from structures that the learned potential PET-OMat relaxed and DFT didn't. The potential was trained on PBE, and has no notion of charge.", "The search follows a limited number of forms and hops, and can miss a lower path.", "Fixed settings of the search for hops, unless a run says otherwise: BFGS relaxes the defect's forms to 0.015 eV/Å or for 150 steps, whichever comes first. Each hop is first relaxed halfway along, in up to 5 of the roomiest ways past the atoms in between. Only hops that may bear on a barrier, and a few more, get a band, by one of those ways. Another way gets one only if its middle lies below that band's top, so a lower way can be missed. A band starts with 5 to 9 images between its ends, and has springs of 1 eV/Å² and the improved tangent. FIRE moves it to 0.3 eV/Å or for 25 steps, and then, with its top image climbing and looser limits for the others, to 0.04 eV/Å or for 80 steps. A band that passes a resting place is split there. A top image that hasn't settled is then moved on its own, by BFGS. A hop is given up if its ends relax to other places, if over 0.12 eV/Å is left on its top image, or if an atom jumps over 2.2 Å between images. In a larger cell BFGS relaxes each form and saddle to 0.01 eV/Å or for 110 steps, with a saddle kept from moving along its unstable mode, or along its band if none is found. It counts as lost there if its fastest atom's distance to one of its 4 nearest neighbours changes by over 0.3 Å. Any band still running 120 minutes into the search is stopped, and so is any relaxation at 180 minutes.", "Fixed settings of the denser bands in PET-OMat: up to 12 hops that still have no saddle, and may decide the easiest path or the barrier that was asked for, get such bands from two starts, and keep the lower. Those have 7 to 35 images between their ends, whatever number the run has set, and springs of 5 eV/Å². FIRE moves them whole for up to 250 steps, and only then do their top images climb, by BFGS. They are given up 220 minutes into the search, and in this potential the search's other two limits on time are 180 minutes longer than usual.", "Fixed settings of DFT's correction of a hop: it takes up to 10 quasi-Newton steps, which start from the potential's force constants and move no atom over 0.2 Å. They end once the next is predicted to change the energy by under 0.02 eV, or 0.06 after the last that is allowed, and that change is added. A saddle whose first forces reach 0.15 eV/Å (rms) is also tested by a step off it, if any step is left.", "The remaining notes are on the crystal's structure and ground state.", "Er is calculated as trivalent, with its 4f electrons held in the core, so their moment and levels are left out. Its PAW file is pslibrary's, regenerated with an added f projector that was set by agreement with VASP.", "The gap in r²SCAN+rVV10 is usually too narrow, but the 4f levels that are left out, above all Pr's and Tb's, can really lie inside a wide gap, and make the real one narrower still."], "caution": "Some of these results are doubtful; see the notes after them.", "structure": {"cell": {"a": 4.014, "c": 15.987}, "sites": [["Cs", "2c", "1/3", "2/3", 0.25], ["Er", "2a", 0, 0, 0], ["S", "4f", "1/3", "2/3", 0.5909]], "relaxed_in": "r²SCAN+rVV10", "starting_structure": "a calculated one from the Open Quantum Materials Database"}, "values": {"barrier_eV": 1.35, "path_crosses_the_crystal": "in the ab plane", "hops_calculated_in_DFT": [{"between": "two S sites", "length_Å": 3.72, "direction": "along ⟨2 −2 1⟩", "saddle_above_the_lowest_form_eV": 1.35}, {"between": "two S sites", "length_Å": 4.01, "direction": "along a", "saddle_above_the_lowest_form_eV": 1.77}], "neighbours_of_the_moving_ion": {"at_the_limiting_saddle": "2 Er at 2.48 Å, 2 more Er at 3.48 Å and 4 S at 3.48 Å", "nearest_other_atom_there": "Cs at 4.14 Å", "nearest_Er_there_had_they_not_moved": "2.01 Å", "nearest_Er_when_it_is_on_its_lattice_site": "3 at 2.74 Å"}, "by_the_learned_potential_alone": {"barrier_without_size_correction_eV": 1.36, "energies_along_the_limiting_hop_without_size_correction_eV": [0.02, 0.23, 0.7, 1.16, 1.36, 1.11, 0.63, 0.18, 0.0], "limiting_hop_bows_by_Å": 0.0}}, "ground_state": {"method": "r²SCAN+rVV10", "program": "our DFT code", "energy_above_hull_meV_per_atom": 0, "magnetic_order_without_4f_moments": "none"}, "notes_on_the_results": {"notes": ["The barrier isn't corrected for the strain between the defect and its periodic copies, which is often worth 0.1 eV. The potential's correction, from a cell of 216 atoms (20.0 Å), wasn't applied, since its energies shift there against each other by up to 0.24 eV, which for an anion's vacancy may come from a change of its charge in the potential, and not from strain. With the larger cell's energies, the potential's own barrier would go from 1.36 to 1.30 eV. No elastic band was run there, and its forms and saddles were only relaxed again, so one of them may have turned into another.", "On the potential's vacancy and saddle, r²SCAN+rVV10 found forces of 0.14 eV/Å (rms). Relaxing them in r²SCAN+rVV10 moved atoms by up to 0.10 Å. That took 2 steps for the vacancy and 1 step for the saddle.", "Of 4 candidate hops, the potential has a finished band for each. With no correction for the cell's size, it has the limiting hop's top at 1.36 eV. The lowest hops that this calculation left to the potential are one of 5.09 Å along c, with its top at 3.76 eV; one of 5.47 Å, at 6.02 eV by a path that bows 2.1 Å.", "Joining hops into one network in all three directions takes 3.68 eV with a size correction, by a calculation that rests partly on structures which only the potential relaxed.", "To the potential this lattice is squeezed, with a mean pressure of 1.4 GPa, which can shift its own values.", "In the supercell the potential has 1.36 eV for the saddle that limits its own easiest path, and on the same structures, with no atom moved, a second potential, MACE-MPA-0, has 1.47 eV."]}, "run_times": {"this_property": ["The learned potential PET-OMat, relaxations and nudged elastic bands for a vacancy's hops, then single points of the smaller cell in MACE-MPA-0 (71 atoms, at least 4 paths, minima and saddles relaxed again with 215 atoms): 2.7 min on 16 vCPUs (Intel Xeon).", "The learned potential PET-OMat, finite-difference Hessian to precondition DFT's steps, 3 runs (71 atoms): 38 to 49 s each on 4 vCPUs (AMD EPYC), summing to 2.2 min.", "Our DFT code, r²SCAN+rVV10 single point, 7 runs (71 atoms, 1 k-point, charged cell): 8 to 15 s each on 16 vCPUs (AMD EPYC), summing to 78 s.", "Together these used 72 vCPU-minutes."]}}